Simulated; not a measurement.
{"series": "A free film of a compound in the phase wurtzite (P6₃mc) with (10-10) faces, 3 layers of cations thick, at its crystal's own lattice, bare", "what_changes": "the compound", "about": "These values are gathered from the members' own records, and the series may have further members that aren't given here. A pair of members is compared in the methods that have both. The methods disagree on it if two put it in opposite orders, each by more than any stated margin, and it's otherwise too close to tell if one is within that margin. Signs are counted likewise. A percentage is null where the mean size is within the margin. Agreement between methods doesn't show that they're right.", "quantities": [{"quantity": "the mean surface energy of its two faces, in J/m²", "methods_and_checks": ["Single points, in VASP unless another code is named, on r²SCAN+rVV10 structures that the learned potential PET-MAD searched, at 0 K with static nuclei. One-shot HSE06 is HSE06's energy and levels on r²SCAN+rVV10's orbitals, without self-consistency. r²SCAN+rVV10's bare surface energies, as means over Wulff shapes, against 17 measured on oxides, nearly all by calorimetry on powders: 28% off on average (our mark is 25%), and 7 are too large in size; the changes between them are 79% off (mark 50%), and 37 of 49 go the right way. This missed our marks. The measurements disagree too: monoclinic ZrO2 has 3.45 J/m² by its heat of solution (Radha et al., 2009), and 1.93 by that of adsorbing water (Drazin and Castro, 2015). r²SCAN+rVV10's shifts of the outer atoms, against 18 from diffraction on TiO2, Al2O3, MgO and ZnO: 64% off on average (our mark is 40%), and 12 are too large in size; 16 of 18 have the right sign. This missed our marks. A search with twice the effort, from another seed, found a lower form, by over 0.02 J/m², in 0 of 40 bare films that keep their phase. The largest gain was 0.00 J/m², or 0% of their mean surface energy. The records give the forms so found, but a film with no such start may have missed as much."], "members": [{"member": "AlN", "note": "A film that we count as having left this phase is 0.06 J/m² lower in r²SCAN+rVV10.", "r²SCAN+rVV10": 2.613, "r²SCAN": 2.424, "PBEsol": 2.333, "LDA": 2.441, "one-shot HSE06": 2.339, "HSE06": 2.333, "PBEsol in Quantum ESPRESSO": 2.368}, {"member": "GaN", "r²SCAN+rVV10": 2.061, "r²SCAN": 1.846, "PBEsol": 1.742, "LDA": 1.887, "one-shot HSE06": 1.761, "HSE06": 1.756}, {"member": "ZnO", "r²SCAN+rVV10": 1.275, "r²SCAN": 1.105, "PBEsol": 0.987, "LDA": 1.118, "one-shot HSE06": 0.998, "HSE06": 0.996}], "agreement": {"margin": 0.02, "all methods": {"on_each_member's_sign": {"agree": 3, "disagree": 0}, "on_each_pair's_order": {"agree": 3, "disagree": 0}}, "r²SCAN against r²SCAN+rVV10": {"on_each_member's_sign": {"agree": 3, "disagree": 0}, "on_each_pair's_order": {"agree": 3, "disagree": 0}, "mean_difference": -0.191, "mean_absolute_difference_as_percent_of_the_mean_size": 9.6, "mean_absolute_difference_in_changes_between_members_as_percent_of_their_mean_size": 3.4}, "PBEsol against r²SCAN+rVV10": {"on_each_member's_sign": {"agree": 3, "disagree": 0}, "on_each_pair's_order": {"agree": 3, "disagree": 0}, "mean_difference": -0.296, "mean_absolute_difference_as_percent_of_the_mean_size": 14.9, "mean_absolute_difference_in_changes_between_members_as_percent_of_their_mean_size": 2.9}, "LDA against r²SCAN+rVV10": {"on_each_member's_sign": {"agree": 3, "disagree": 0}, "on_each_pair's_order": {"agree": 3, "disagree": 0}, "mean_difference": -0.168, "mean_absolute_difference_as_percent_of_the_mean_size": 8.5, "mean_absolute_difference_in_changes_between_members_as_percent_of_their_mean_size": 1.3}, "one-shot HSE06 against r²SCAN+rVV10": {"on_each_member's_sign": {"agree": 3, "disagree": 0}, "on_each_pair's_order": {"agree": 3, "disagree": 0}, "mean_difference": -0.284, "mean_absolute_difference_as_percent_of_the_mean_size": 14.3, "mean_absolute_difference_in_changes_between_members_as_percent_of_their_mean_size": 1.9}, "HSE06 against r²SCAN+rVV10": {"on_each_member's_sign": {"agree": 3, "disagree": 0}, "on_each_pair's_order": {"agree": 3, "disagree": 0}, "mean_difference": -0.288, "mean_absolute_difference_as_percent_of_the_mean_size": 14.5, "mean_absolute_difference_in_changes_between_members_as_percent_of_their_mean_size": 1.9}}}, {"quantity": "the film's energy over the compound's usual crystal, in meV per cation", "methods_and_checks": ["Single points, in VASP unless another code is named, on r²SCAN+rVV10 structures that the learned potential PET-MAD searched, at 0 K with static nuclei. One-shot HSE06 is HSE06's energy and levels on r²SCAN+rVV10's orbitals, without self-consistency. r²SCAN+rVV10's bare surface energies, as means over Wulff shapes, against 17 measured on oxides, nearly all by calorimetry on powders: 28% off on average (our mark is 25%), and 7 are too large in size; the changes between them are 79% off (mark 50%), and 37 of 49 go the right way. This missed our marks. The measurements disagree too: monoclinic ZrO2 has 3.45 J/m² by its heat of solution (Radha et al., 2009), and 1.93 by that of adsorbing water (Drazin and Castro, 2015). r²SCAN+rVV10's shifts of the outer atoms, against 18 from diffraction on TiO2, Al2O3, MgO and ZnO: 64% off on average (our mark is 40%), and 12 are too large in size; 16 of 18 have the right sign. This missed our marks. A search with twice the effort, from another seed, found a lower form, by over 0.02 J/m², in 0 of 40 bare films that keep their phase. The largest gain was 0.00 J/m², or 0% of their mean surface energy. The records give the forms so found, but a film with no such start may have missed as much."], "members": [{"member": "AlN", "note": "A film that we count as having left this phase is 0.06 J/m² lower in r²SCAN+rVV10.", "r²SCAN+rVV10": 837.9, "r²SCAN": 777.2, "PBEsol": 748.1, "LDA": 782.7, "one-shot HSE06": 750.1, "HSE06": 748.2}, {"member": "GaN", "r²SCAN+rVV10": 708.5, "r²SCAN": 634.6, "PBEsol": 599.0, "LDA": 648.6, "one-shot HSE06": 605.2, "HSE06": 603.5}, {"member": "ZnO", "r²SCAN+rVV10": 445.8, "r²SCAN": 386.2, "PBEsol": 344.9, "LDA": 390.7, "one-shot HSE06": 348.7, "HSE06": 348.1}], "agreement": {"margin": 3.0, "all methods": {"on_each_member's_sign": {"agree": 3, "disagree": 0}, "on_each_pair's_order": {"agree": 3, "disagree": 0}}, "r²SCAN against r²SCAN+rVV10": {"on_each_member's_sign": {"agree": 3, "disagree": 0}, "on_each_pair's_order": {"agree": 3, "disagree": 0}, "mean_difference": -64.7, "mean_absolute_difference_as_percent_of_the_mean_size": 9.7, "mean_absolute_difference_in_changes_between_members_as_percent_of_their_mean_size": 3.6}, "PBEsol against r²SCAN+rVV10": {"on_each_member's_sign": {"agree": 3, "disagree": 0}, "on_each_pair's_order": {"agree": 3, "disagree": 0}, "mean_difference": -100.0, "mean_absolute_difference_as_percent_of_the_mean_size": 15.1, "mean_absolute_difference_in_changes_between_members_as_percent_of_their_mean_size": 5.0}, "LDA against r²SCAN+rVV10": {"on_each_member's_sign": {"agree": 3, "disagree": 0}, "on_each_pair's_order": {"agree": 3, "disagree": 0}, "mean_difference": -56.7, "mean_absolute_difference_as_percent_of_the_mean_size": 8.5, "mean_absolute_difference_in_changes_between_members_as_percent_of_their_mean_size": 1.2}, "one-shot HSE06 against r²SCAN+rVV10": {"on_each_member's_sign": {"agree": 3, "disagree": 0}, "on_each_pair's_order": {"agree": 3, "disagree": 0}, "mean_difference": -96.1, "mean_absolute_difference_as_percent_of_the_mean_size": 14.5, "mean_absolute_difference_in_changes_between_members_as_percent_of_their_mean_size": 4.0}, "HSE06 against r²SCAN+rVV10": {"on_each_member's_sign": {"agree": 3, "disagree": 0}, "on_each_pair's_order": {"agree": 3, "disagree": 0}, "mean_difference": -97.5, "mean_absolute_difference_as_percent_of_the_mean_size": 14.7, "mean_absolute_difference_in_changes_between_members_as_percent_of_their_mean_size": 3.9}}}, {"quantity": "the film's gap, in eV", "methods_and_checks": ["Single points, in VASP unless another code is named, on r²SCAN+rVV10 structures that the learned potential PET-MAD searched, at 0 K with static nuclei. One-shot HSE06 is HSE06's energy and levels on r²SCAN+rVV10's orbitals, without self-consistency. The crystals' ionisation energies in HSE06, one-shot or self-consistent, against 9 from photoemission on oxides and GaN: 7% off on average (our mark is 10%), and 3 are too large in size; the changes between them are 71% off (mark 50%), and 24 of 27 go the right way. This missed our marks. A search with twice the effort, from another seed, found a lower form, by over 0.02 J/m², in 0 of 40 bare films that keep their phase. The largest gain was 0.00 J/m², or 0% of their mean surface energy. The records give the forms so found, but a film with no such start may have missed as much. One-shot gaps are wider than self-consistent ones by 10% in TiO2, 32% in CeO2, and within 5% of them in our other compounds that had both."], "members": [{"member": "AlN", "note": "A film that we count as having left this phase is 0.06 J/m² lower in r²SCAN+rVV10.", "r²SCAN+rVV10": 3.06, "one-shot HSE06": 3.82, "HSE06": 3.81}, {"member": "GaN", "r²SCAN+rVV10": 1.92, "one-shot HSE06": 2.8, "HSE06": 2.77}, {"member": "ZnO", "r²SCAN+rVV10": 1.35, "one-shot HSE06": 2.69, "HSE06": 2.61}], "agreement": {"margin": 0.05, "all methods": {"on_each_member's_sign": {"agree": 3, "disagree": 0}, "on_each_pair's_order": {"agree": 3, "disagree": 0}}, "one-shot HSE06 against r²SCAN+rVV10": {"on_each_member's_sign": {"agree": 3, "disagree": 0}, "on_each_pair's_order": {"agree": 3, "disagree": 0}, "mean_difference": 0.993, "mean_absolute_difference_as_percent_of_the_mean_size": 47.1, "mean_absolute_difference_in_changes_between_members_as_percent_of_their_mean_size": 33.9}, "HSE06 against r²SCAN+rVV10": {"on_each_member's_sign": {"agree": 3, "disagree": 0}, "on_each_pair's_order": {"agree": 3, "disagree": 0}, "mean_difference": 0.953, "mean_absolute_difference_as_percent_of_the_mean_size": 45.2, "mean_absolute_difference_in_changes_between_members_as_percent_of_their_mean_size": 29.8}}}, {"quantity": "the crystal's ionisation energy through the film's faces, as their mean, in eV", "methods_and_checks": ["Single points, in VASP unless another code is named, on r²SCAN+rVV10 structures that the learned potential PET-MAD searched, at 0 K with static nuclei. One-shot HSE06 is HSE06's energy and levels on r²SCAN+rVV10's orbitals, without self-consistency. The crystals' ionisation energies in HSE06, one-shot or self-consistent, against 9 from photoemission on oxides and GaN: 7% off on average (our mark is 10%), and 3 are too large in size; the changes between them are 71% off (mark 50%), and 24 of 27 go the right way. This missed our marks. A search with twice the effort, from another seed, found a lower form, by over 0.02 J/m², in 0 of 40 bare films that keep their phase. The largest gain was 0.00 J/m², or 0% of their mean surface energy. The records give the forms so found, but a film with no such start may have missed as much. One-shot gaps are wider than self-consistent ones by 10% in TiO2, 32% in CeO2, and within 5% of them in our other compounds that had both."], "members": [{"member": "AlN", "note": "A film that we count as having left this phase is 0.06 J/m² lower in r²SCAN+rVV10.", "r²SCAN+rVV10": 6.33, "one-shot HSE06": 6.89, "HSE06": 6.75}, {"member": "GaN", "r²SCAN+rVV10": 6.12, "one-shot HSE06": 6.67, "HSE06": 6.51}, {"member": "ZnO", "r²SCAN+rVV10": 6.39, "one-shot HSE06": 7.45, "HSE06": 7.19}], "agreement": {"margin": 0.05, "all methods": {"on_each_member's_sign": {"agree": 3, "disagree": 0}, "on_each_pair's_order": {"agree": 3, "disagree": 0}}, "one-shot HSE06 against r²SCAN+rVV10": {"on_each_member's_sign": {"agree": 3, "disagree": 0}, "on_each_pair's_order": {"agree": 3, "disagree": 0}, "mean_difference": 0.723, "mean_absolute_difference_as_percent_of_the_mean_size": 11.5, "mean_absolute_difference_in_changes_between_members_as_percent_of_their_mean_size": 188.9}, "HSE06 against r²SCAN+rVV10": {"on_each_member's_sign": {"agree": 3, "disagree": 0}, "on_each_pair's_order": {"agree": 3, "disagree": 0}, "mean_difference": 0.537, "mean_absolute_difference_as_percent_of_the_mean_size": 8.5, "mean_absolute_difference_in_changes_between_members_as_percent_of_their_mean_size": 151.9}}}, {"quantity": "the mean surface stress, in N/m", "methods_and_checks": ["Single points, in VASP unless another code is named, on r²SCAN+rVV10 structures that the learned potential PET-MAD searched, at 0 K with static nuclei. One-shot HSE06 is HSE06's energy and levels on r²SCAN+rVV10's orbitals, without self-consistency. It hasn't been checked against measurements. A search with twice the effort, from another seed, found a lower form, by over 0.02 J/m², in 0 of 40 bare films that keep their phase. The largest gain was 0.00 J/m², or 0% of their mean surface energy. The records give the forms so found, but a film with no such start may have missed as much."], "members": [{"member": "AlN", "note": "A film that we count as having left this phase is 0.06 J/m² lower in r²SCAN+rVV10.", "r²SCAN+rVV10": -2.06}, {"member": "GaN", "r²SCAN+rVV10": -1.62}, {"member": "ZnO", "r²SCAN+rVV10": -1.47}]}, {"quantity": "the polar shift in the film's middle, as a percentage of the crystal's", "methods_and_checks": ["Single points, in VASP unless another code is named, on r²SCAN+rVV10 structures that the learned potential PET-MAD searched, at 0 K with static nuclei. One-shot HSE06 is HSE06's energy and levels on r²SCAN+rVV10's orbitals, without self-consistency. It hasn't been checked against measurements. A search with twice the effort, from another seed, found a lower form, by over 0.02 J/m², in 0 of 40 bare films that keep their phase. The largest gain was 0.00 J/m², or 0% of their mean surface energy. The records give the forms so found, but a film with no such start may have missed as much."], "members": [{"member": "AlN", "note": "A film that we count as having left this phase is 0.06 J/m² lower in r²SCAN+rVV10.", "r²SCAN+rVV10": 102.0}, {"member": "GaN", "r²SCAN+rVV10": 102.0}, {"member": "ZnO", "r²SCAN+rVV10": 102.0}]}]}